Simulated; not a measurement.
{"formula": "TiP", "space_group": "P6_3/mmc", "property": "electric field gradients and quadrupole couplings", "method": {"name": "r²SCAN", "program": "dft", "known_error": "In our tests on 74 crystals, 83 quadrupole couplings of various elements lay typically 10% from the measured ones, and within 25% four times in five, though small ones can be far off."}, "notes": ["The gradients are for atoms at rest. Vzz is the tensor's principal value of largest size. A coupling is the size of eQVzz/h, for the isotope's tabulated quadrupole moment Q (Stone, IAEA, INDC(NDS)-0833, 2021).", "The remaining notes are on the crystal's structure and ground state.", "A crystal with this formula and space group has been made, but this one began from another, predicted structure, and needn't have the same arrangement of atoms."], "caution": "Some of these results are doubtful; see the notes after them.", "structure": {"cell": {"a": 3.509, "c": 5.942}, "sites": [["Ti", "2a", 0, 0, 0], ["P", "2c", "1/3", "2/3", 0.25]], "relaxed_in": "r²SCAN", "starting_structure": "a calculated one from the Alexandria database"}, "values": {"sites": {"Ti": {"Vzz_1e21_V_per_m2": -5.21, "asymmetry": 0.0, "Vzz_axis": "along c", "isotope": "49Ti", "quadrupole_coupling_size_MHz": 31.1, "highest_NQR_line_MHz": 6.67}, "P": {"Vzz_1e21_V_per_m2": 0.64, "asymmetry": 0.0}}}, "ground_state": {"method": "r²SCAN", "program": "dft", "energy_above_hull_meV_per_atom": 47, "magnetic_order": "none"}, "notes_on_the_results": {"notes": ["At P, a coarser mesh of k-points may change the gradient by up to a quarter, or by 0.04 × 10²¹ V/m² where it is small.", "The remaining notes are on the crystal's structure and ground state.", "The crystal lies 47 meV per atom above another structure of this formula, a measured one (COD 9008969) in space group P6_3/mmc too but with its atoms arranged differently."]}, "run_times": {"this_property": ["r²SCAN single point with electric field gradients (4 atoms, 19,456 k-points): 11 s on 16 vCPUs (Intel Xeon).", "r²SCAN single point with electric field gradients (4 atoms, 7,406 k-points): 14 s on 4 vCPUs (Intel Xeon).", "Together these used 3.9 vCPU-minutes."]}}